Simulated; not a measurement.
{"formula": "LiBa2Cu3O6", "space_group": "Fmmm", "property": "surface energy and band edges", "of": {"face": "(1 1 1)", "termination": "half a plane of Cu, with O at 0.50 Å beneath it as cut"}, "method": {"name": "r²SCAN on a slab, with HSE06 for the band edges that are marked so", "program": "dft", "known_error": "Magnets with a gap are untested, and on ten faces of other crystals ionisation energies were on average 0.8 eV too low in r²SCAN and 0.4 eV off in HSE06, and up to 1.7 and 1.1 too low."}, "notes": ["The slab was started in the crystal's magnetic order, and no other was tried at the face.", "The band edges are the crystal's own, and leave out the face's states in the gap.", "The moments are sizes, for each element's outermost atoms, however deep those lie. Each is within a sphere whose radius is about 0.4 of its atom's shortest bond, so a change in that bond at the face changes the value by that alone.", "The cut leaves half of one plane on each side, and a face that ends in a whole plane can have very different values.", "The cut breaks 18.3 Ba–O (2.71 to 3.20 Å) and 7.3 Cu–O (1.95 Å) bonds per nm², besides 3.7 Cu–Cu (2.53 Å) contacts, for the two new faces together.", "The slab's atoms weren't shaken in DFT, so any distortion that orders the orbitals at the face may have been missed. In our tests with a U on six faces whose ions have a choice of orbitals, shaking lowered two surface energies, by 12 and 23%.", "The slab is bare and stoichiometric. A learned potential (PET-OMat) chose its cut and starting positions, from which r²SCAN relaxed it, with its middle held. A reconstruction may have been missed.", "The remaining notes are on the crystal's structure and ground state.", "r²SCAN can choose the wrong magnetic order, or give one to a crystal that really has none."], "caution": "Some of these results are doubtful; see the notes after them.", "structure": {"cell": {"a": 8.256, "b": 11.451, "c": 13.998}, "sites": [["Li", "8i", 0, 0, 0.1662], ["Ba", "8f", 0.25, 0.25, 0.25], ["Ba", "8h", 0, 0.2696, 0], ["Cu", "8g", 0.1802, 0, 0], ["Cu", "16n", 0.1565, 0, 0.347], ["O", "16m", 0, 0.114, 0.3074], ["O", "32p", 0.1902, 0.1091, 0.0954]], "relaxed_in": "r²SCAN", "starting_structure": "a measured one from the Crystallography Open Database", "slab": {"atoms": 144, "thickness_A": 18.1, "surface_cell": {"a": 8.13, "b": 14.04, "gamma": 106.3}}}, "values": {"surface_energy_J_per_m2": 0.78, "ionisation_energy_eV": 4.24, "electron_affinity_eV": 3.75, "ionisation_energy_hse06_eV": 5.39, "electron_affinity_hse06_eV": 3.35, "gap_at_face_eV": 0.14, "filled_surface_states_above_valence_top_eV": 0.35, "tensile_surface_stress_averaged_over_directions_N_per_m": -0.2, "outer_atoms_move_out_from_slab_middle_A": {"Cu": -0.99}, "moment_within_spheres_of_topmost_atoms_μB": {"Cu": 0.55}, "their_moment_within_spheres_in_the_crystal_μB": {"Cu": 0.59}}, "ground_state": {"method": "r²SCAN", "program": "dft", "energy_above_hull_meV_per_atom": 0, "magnetic_order": "antiferromagnetic"}, "notes_on_the_results": {"notes": ["Those differ slightly, which adds to the error of any difference between the runs, and can by itself fail a check.", "Relaxing forms new Cu–O bonds of 1.96 Å in place of severed ones.", "It moves Cu atoms by up to 1.8 Å, so the values are of a face that has rearranged, and may no longer end as it was cut.", "The surface stress isn't converged with thickness: a thinner slab gives -0.5 N/m.", "Another cut of this face gives 0.66 J/m².", "The remaining notes are on the crystal's structure and ground state.", "Without a U, the gap in r²SCAN of a compound with moments on an open d shell can be several times too narrow."]}, "run_times": {"this_property": ["The learned potential PET-OMat, first guess at the structure, which DFT may not use (48 atoms): 9 s on 4 vCPUs (Intel Xeon).", "The learned potential PET-OMat, screening and relaxations of candidate slabs, 6 runs: from 9 s (at most 96 atoms) to 17 min (at most 200 atoms, 7 faces) on 16 vCPUs, summing to 34 min.", "r²SCAN relaxation in a fixed cell, 12 runs (spin-polarised, cell with vacuum): from 2.1 min (96 atoms, 6 k-points, 6 steps) to 22 min (144 atoms, 15 k-points, 12 steps) on 16 vCPUs, summing to 99 min.", "r²SCAN single point, 20 runs (spin-polarised): from 50 s (48 atoms, 60 k-points) to 30 min (96 atoms, 35 k-points, cell with vacuum) on 16 vCPUs (AMD EPYC), summing to 2.6 h.", "r²SCAN single point with band energies, 5 runs (spin-polarised): from 18 s (48 atoms, 16 k-points, bands at 1 k-point) to 21 min (144 atoms, 28 k-points, bands at 17 k-points, cell with vacuum) on 16 vCPUs (AMD EPYC), summing to 45 min.", "HSE06 single point with band energies (48 atoms, 16 k-points, bands at 3 k-points, spin-polarised): 1.9 min on 32 vCPUs (AMD EPYC).", "HSE06 single point, 4 runs (96 atoms, spin-polarised, cell with vacuum): from 13 min (4 k-points) to 26 min (6 k-points) on 16 vCPUs (AMD EPYC), summing to 74 min.", "r²SCAN relaxation in a fixed cell (144 atoms, 20 k-points, spin-polarised, cell with vacuum, 7 steps): 2.8 h on 32 vCPUs (Intel Xeon).", "r²SCAN single point (144 atoms, 35 k-points, spin-polarised, cell with vacuum): 4.5 h on 32 vCPUs (Intel Xeon).", "r²SCAN single point (96 atoms, 6 k-points, spin-polarised, cell with vacuum): 14 min on 16 vCPUs (AMD EPYC).", "r²SCAN single point with band energies (144 atoms, 35 k-points, bands at 14 k-points, spin-polarised, cell with vacuum): 5.1 h on 32 vCPUs (Intel Xeon).", "Together these used 511 vCPU-hours.", "These runs were for 6 cuts of its faces together."]}}